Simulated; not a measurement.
{"formula": "Sr2LuSbO6", "space_group": "R-3", "property": "relaxed structure and formation energy", "method": {"name": "r²SCAN", "program": "dft", "known_error": "On oxides and halides in our tests, it missed measured formation enthalpies by 0.07 eV per atom and volumes by 1% on average. Its competing phases and elements may have used any of our builds. Put on one zero, their energies agreed within 0.13 meV per atom in nine of ten, but about one magnetic run in fifty ended in another state."}, "notes": ["A learned potential took the relaxation's first steps, and DFT finished it. No distortion of lower symmetry was looked for, except any that an order of spins or orbitals brings, so the crystal may be unstable against one.", "The values with spin–orbit coupling rest on a further run, with no atom moved. All the others leave it out.", "The hull is built from a list of measured and predicted phases of these elements, in the same method. Most of those were relaxed by a learned potential and then loosely by DFT, which in a few left the potential's cell as it was.", "Through its 9 O, Sr shares faces with 1 Lu and 1 Sb, edges with 6 Sr, 3 Lu and 3 Sb, and corners with 6 Sr. Through its 6 O, Lu shares faces with 2 Sr, edges with 6 Sr, and corners with 6 Sb. Through its 6 O, Sb shares faces with 2 Sr, edges with 6 Sr, and corners with 6 Lu.", "The gap in r²SCAN is typically 20 to 30% too narrow, by our tests.", "With spin–orbit coupling a gap in r²SCAN is usually too narrow, so it needn't be nearer the real one than the gap without."], "structure": {"cell": {"a": 5.82, "c": 14.072}, "sites": [["Sr", "6c", 0, 0, 0.2524], ["Lu", "3a", 0, 0, 0], ["Sb", "3b", 0, 0, 0.5], ["O", "18f", 0.0187, 0.4458, 0.2473]], "relaxed_in": "r²SCAN", "before_relaxation": {"source": "a calculated one, made by putting other elements into a structure from the Materials Project or the Crystallography Open Database and relaxing it with the learned potential PET-OMat", "space_group": "R-3", "cell": {"a": 5.851, "c": 14.212}, "sites": [["Sr", "6c", 0, 0, 0.2524], ["Lu", "3a", 0, 0, 0], ["Sb", "3b", 0, 0, 0.5], ["O", "18f", 0.0164, 0.4453, 0.2479]]}}, "values": {"formation_energy_eV_per_atom": -2.946, "energy_above_hull_meV_per_atom": 0, "cohesive_energy_eV_per_atom": 5.7, "band_gap_eV": 4.39, "gap_is_direct": false, "least_direct_gap_eV": 4.64, "density_g_per_cm3": 6.85, "volume_Å3_per_atom": 13.76, "magnetic_order": "none", "formation_energy_with_spin_orbit_eV_per_atom": -2.941, "band_gap_with_spin_orbit_eV": 4.25, "least_direct_gap_with_spin_orbit_eV": 4.39, "dimensions_of_bonding": 3, "is_polar": false, "nearest_neighbours_Å": {"Sb–O": 1.98, "Lu–O": 2.18, "Sr–O": 2.54}, "neighbours": {"Sr": "9 O (3 at 2.54, 3 at 2.86 and 3 at 2.96 Å) [3 more O at 3.28 Å]", "Lu": "6 O at 2.18 Å [LuO₆ octahedron]", "Sb": "6 O at 1.98 Å [SbO₆ octahedron]", "O": "1 Sb at 1.98 Å, 1 Lu at 2.18 Å and 3 Sr (1 at 2.54, 1 at 2.86 and 1 at 2.96 Å)"}, "shortest_distances_of_other_pairs_Å": {"Sr–Sb": 3.48, "Sr–Lu": 3.55}, "lowest_mixture_of_other_formulas": [{"formula": "Sr6Sb2O11", "space_group": "P1", "share_of_atoms": 0.475, "formation_energy_eV_per_atom": -2.655, "structure_is_by_analogy": true}, {"formula": "Sr2Sb2O7", "space_group": "Imma", "share_of_atoms": 0.275, "formation_energy_eV_per_atom": -2.335, "structure_is_from": "the Materials Project"}, {"formula": "Lu2O3", "space_group": "Ia-3", "share_of_atoms": 0.25, "formation_energy_eV_per_atom": -3.86, "structure_is_from": "the Materials Project"}], "energy_above_that_mixture_meV_per_atom": -78}, "measured": ["Measured on Sr2LuSbO6 (cubic, Fm-3m): density 6.9 g/cm³."], "notes_on_the_results": {"notes": ["The formation energy is relative to fcc Sr (ferromagnetic in r²SCAN, unlike the real metal; the moments lower that metal by about 8 meV per Sr atom), hcp Lu (ferromagnetic in r²SCAN, unlike the real metal; the moments lower that metal by about 25 meV per Lu atom), rhombohedral Sb and O₂ molecules.", "Another structure of this formula, one built by analogy with a form of Sr₂HoSbO₆, in space group P2_1/c, lies 5 meV per atom below the crystal, which counts as a tie, and has nearly the same volume.", "No moments survive from a start with parallel spins.", "The band gap is indirect, from the zone-boundary point k = (0.5, 0, 0.5) to Γ. The least direct gap lies at Γ. Here k is in the reciprocal axes of the conventional cell."]}, "run_times": {"relaxation_and_ground_state": ["The learned potential PET-MAD, first guess at the structure, which DFT may not use (10 atoms): 10 s on 4 vCPUs (AMD EPYC).", "r²SCAN single point, 2 runs (10 atoms): 11 s (7×7×7 k-mesh) and 12 s (4×4×4 k-mesh, spin-polarised) on 4 vCPUs.", "r²SCAN relaxation (10 atoms, 4×4×4 k-mesh, 5 steps): 8 s on 4 vCPUs (Intel Xeon 6975P-C).", "r²SCAN single point with band energies, 3 runs (10 atoms, 4×4×4 k-mesh): from 7 s (bands at 25 k-points) to 11 s (bands at 81 k-points) on 4 vCPUs (Intel Xeon), summing to 27 s.", "r²SCAN single point (10 atoms, 50 k-points): 6 s on 4 vCPUs (Intel Xeon Platinum 8375C).", "r²SCAN+SOC single point with band energies, 2 runs (10 atoms, 50 k-points): 15 s (bands at 9 k-points) and 23 s (with a search for the band edges over many further k-points) on 4 vCPUs (Intel Xeon).", "Together these used 7.5 vCPU-minutes."]}}